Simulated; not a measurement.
{"formula": "K4Cm2(CO3)3F4", "space_group": "C2", "property": "relaxed structure and formation energy", "method": {"name": "r²SCAN", "program": "dft", "known_error": "On compounds of Pa to Cm in our tests, with or without rVV10, it missed over 50 measured formation enthalpies by 0.07 to 0.08 eV per atom and 147 volumes by 2.2% on average."}, "notes": ["DFT took every step of the relaxation. No distortion of lower symmetry was looked for, except any that an order of spins or orbitals brings, so the crystal may be unstable against one.", "The values with spin–orbit coupling rest on a further run, with no atom moved and the spins started along c. All the others leave it out. With Pa to Cm we haven't tested the coupling's effect on the formation energy against measurement, and it can differ much between functionals and between programs.", "The hull is built from a list of measured and predicted phases of these elements, in the same method. Most of those were relaxed by a learned potential and then loosely by DFT, which in a few left the potential's cell as it was.", "In our tests the cohesive energies of Th to Cm missed by up to 1 eV per atom.", "The density takes Cm's mass number as 247.", "A label such as K1 counts that element's sites, in the structure's order.", "Nearly all the compounds of Cm from which the hull is built are copies of like elements' compounds, so a missing competing phase is likelier than usual.", "Curium has no stable isotope, so this crystal is radioactive.", "The gap in r²SCAN is typically 20 to 30% too narrow, by our tests.", "With spin–orbit coupling a gap in r²SCAN is usually too narrow, so it needn't be nearer the real one than the gap without.", "r²SCAN can choose the wrong magnetic order, or give one to a crystal that really has none."], "caution": "Some of these results are doubtful; see the notes after them.", "values": {"formation_energy_eV_per_atom": -2.609, "energy_above_hull_meV_per_atom": 0, "cohesive_energy_eV_per_atom": 5.47, "band_gap_eV": 4.35, "gap_is_direct": true, "least_direct_gap_eV": 4.35, "density_g_per_cm3": 4.6, "volume_Å3_per_atom": 14.87, "magnetic_order": "antiferromagnetic", "kind_of_order_is_decided_in_this_method": true, "net_moment_μB_per_formula_unit": 0.0, "formation_energy_with_spin_orbit_eV_per_atom": -2.599, "band_gap_with_spin_orbit_eV": 3.76, "dimensions_of_bonding": 3, "is_polar": true, "nearest_neighbours_Å": {"C–O": 1.27, "Cm–F": 2.28, "K–F": 2.6, "K–O": 2.64}, "neighbours": {"K1": "2 F at 2.63 Å and 6 O (2 at 2.79, 2 at 2.82 and 2 at 2.86 Å) [distorted KF₂O₆ hexagonal bipyramid]", "K2": "6 O (2 at 2.64, 2 at 2.89 and 2 at 2.98 Å) and 4 F (2 at 3.00 and 2 at 3.14 Å)", "K3": "3 F (1 at 2.60, 1 at 2.71 and 1 at 2.99 Å) and 5 O at 2.76 to 2.98 Å [1 more O at 3.45 Å]", "Cm": "3 F (1 at 2.28, 1 at 2.34 and 1 at 2.41 Å) and 6 O at 2.47 to 2.64 Å", "C1 and C2": "3 O at 1.27 to 1.30 Å", "O1 and O5": "1 C at 1.29 to 1.30 Å, 2 Cm at 2.63 to 2.64 Å and 2 K at 2.86 to 2.90 Å", "O2 and O3": "1 C at 1.29 Å, 1 Cm at 2.47 Å and 3 K at 2.76 to 2.98 Å", "O4": "1 C at 1.27 Å, 1 Cm at 2.54 Å and 2 K at 2.64 and 2.82 Å", "F1": "2 Cm at 2.34 and 2.41 Å and 2 K at 2.60 and 3.14 Å", "F2": "1 Cm at 2.28 Å and 4 K at 2.63 to 3.00 Å"}, "shortest_distances_of_other_pairs_Å": {"Cm–C": 2.95, "K–C": 3.19, "K–K": 3.62, "K–Cm": 3.69}, "lowest_mixture_of_other_formulas": [{"formula": "KCm(CO3)F2", "space_group": "C2/c", "share_of_atoms": 0.727, "formation_energy_eV_per_atom": -2.859, "structure_is_by_analogy": true}, {"formula": "K2CO3", "space_group": "P2_1/c", "share_of_atoms": 0.273, "formation_energy_eV_per_atom": -1.914, "structure_is_from": "the Materials Project"}], "energy_above_that_mixture_meV_per_atom": -8}, "structure": {"cell": {"a": 10.482, "b": 9.08, "c": 7.035, "beta": 102.3}, "sites": [["K", "2a", 0, 0, 0], ["K", "2b", 0, 0.1555, 0.5], ["K", "4c", 0.1841, 0.6871, 0.8843], ["Cm", "4c", 0.1455, 0.4965, 0.3547], ["C", "2a", 0, 0.351, 0], ["C", "4c", 0.155, 0.822, 0.3721], ["O", "2a", 0, 0.4928, 0], ["O", "4c", 0.0703, 0.2817, 0.1447], ["O", "4c", 0.0795, 0.7469, 0.2381], ["O", "4c", 0.1523, 0.9617, 0.3778], ["O", "4c", 0.2373, 0.7503, 0.5045], ["F", "4c", 0.0844, 0.4726, 0.6544], ["F", "4c", 0.1951, 0.0115, 0.82]], "relaxed_in": "r²SCAN", "before_relaxation": {"source": "a guess, made by putting other elements into another crystal's structure, with its cell estimated from like compounds, by learned potentials and a fit to DFT's volumes", "space_group": "C2", "cell": {"a": 10.579, "b": 9.068, "c": 7.019, "beta": 101.4}, "sites": [["K", "2a", 0, 0, 0], ["K", "2b", 0, 0.1499, 0.5], ["K", "4c", 0.1856, 0.6888, 0.8872], ["Cm", "4c", 0.1441, 0.4968, 0.3571], ["C", "2a", 0, 0.3574, 0], ["C", "4c", 0.1618, 0.8208, 0.3767], ["O", "2a", 0, 0.5, 0], ["O", "4c", 0.064, 0.2876, 0.1496], ["O", "4c", 0.0819, 0.7435, 0.2512], ["O", "4c", 0.1593, 0.9623, 0.3797], ["O", "4c", 0.2484, 0.7506, 0.5032], ["F", "4c", 0.0818, 0.486, 0.6509], ["F", "4c", 0.2, 0.0067, 0.8204]]}}, "notes_on_the_results": {"notes": ["Through its 6 O and 3 F, Cm shares edges with 1 Cm and 3 C, and corners with 3 Cm. Through its 3 O, each C shares edges with 2 Cm. That count leaves out K.", "The formation energy is relative to bcc K, antiferromagnetic distorted double hcp Cm, graphite, O₂ molecules and F₂ molecules.", "Another structure of this formula, one built by analogy with a form of K₄Gd₂C₃O₉F₄, in space group P2_1, is level with the crystal, and has nearly the same volume.", "The relaxed crystal is itself among the listed phases, one built by analogy with a form of K₄Gd₂C₃O₉F₄.", "The band gap is direct, at Γ."]}, "run_times": {"relaxation_and_ground_state": ["r²SCAN single point, 5 runs (22 atoms, spin-polarised): from 85 s (18 k-points, light settings) to 2.1 min (30 k-points) on 4 vCPUs (Intel Xeon), summing to 8.8 min.", "r²SCAN single point, 8 runs (spin-polarised): from 19 s (44 atoms, 9 k-points, light settings) to 4.8 min (22 atoms, 120 k-points) on 16 vCPUs (Intel Xeon), summing to 8.6 min.", "r²SCAN relaxation (22 atoms, 30 k-points, spin-polarised, 12 steps): 4.5 min on 16 vCPUs (Intel Xeon).", "r²SCAN single point with band energies, 3 runs (22 atoms, spin-polarised): from 34 s (18 k-points, bands at 16 k-points) to 5.5 min (120 k-points, bands at 124 k-points) on 16 vCPUs (Intel Xeon), summing to 9.3 min.", "r²SCAN+SOC single point with band energies, 2 runs (22 atoms, 18 k-points): 2.1 min (bands at 16 k-points) and 21 min (with a search for the band edges over many further k-points) on 16 vCPUs (Intel Xeon).", "Together these used 13 vCPU-hours."]}}